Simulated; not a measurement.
{"formula": "Pd2TaIn", "space_group": "P4/mmm", "property": "relaxed structure and formation energy", "method": {"name": "r²SCAN", "program": "dft", "known_error": "On alloys and other crystals with few anions or none in our tests, it missed measured formation enthalpies by 0.05 eV per atom and volumes by 1.5% on average. Its competing phases and elements may have used any of our builds. Put on one zero, their energies agreed within 0.13 meV per atom in nine of ten, but about one magnetic run in fifty ended in another state."}, "notes": ["A learned potential took the relaxation's first steps, and DFT finished it. No distortion of lower symmetry was looked for, except any that an order of spins or orbitals brings, so the crystal may be unstable against one.", "The values with spin–orbit coupling rest on a further run, with no atom moved. All the others leave it out.", "The hull is built from a list of measured and predicted phases of these elements, in the same method. Most of those were relaxed by a learned potential and then loosely by DFT, which in a few left the potential's cell as it was.", "In our tests the cohesive energies of 22 transition metals missed by 0.4 eV per atom on average, and a compound carries its elements' errors in proportion.", "The states at the Fermi level are averaged over about 0.1 eV.", "Our list of phases has no other structure of this formula, so none was compared."], "values": {"formation_energy_eV_per_atom": -0.368, "energy_above_hull_meV_per_atom": 105, "cohesive_energy_eV_per_atom": 5.01, "band_gap_eV": 0.0, "states_at_fermi_level_per_eV_per_atom": 0.63, "unenhanced_sommerfeld_coefficient_mJ_per_K2_per_mol_of_atoms": 1.49, "density_g_per_cm3": 12.62, "volume_Å3_per_atom": 16.74, "magnetic_order": "none", "formation_energy_with_spin_orbit_eV_per_atom": -0.366, "band_gap_with_spin_orbit_eV": 0.0, "states_at_fermi_level_with_spin_orbit_per_eV_per_atom": 0.64, "dimensions_of_bonding": 3, "is_polar": false, "nearest_neighbours_Å": {"Pd–Ta": 2.82, "Pd–In": 2.87}, "neighbours": {"Pd": "4 Ta at 2.82 Å, 4 In at 2.87 Å and 4 Pd at 2.94 Å [cuboctahedron]", "Ta": "8 Pd at 2.82 Å and 4 Ta at 2.94 Å [cuboctahedron]", "In": "8 Pd at 2.87 Å and 4 In at 2.94 Å [cuboctahedron]"}, "shortest_distances_of_other_pairs_Å": {"Ta–In": 3.87}, "lowest_mixture_of_other_formulas": [{"formula": "TaPd", "space_group": "P4/nmm", "share_of_atoms": 0.5, "formation_energy_eV_per_atom": -0.374, "structure_is_from": "the Materials Project"}, {"formula": "Pd13In9", "space_group": "P-3m1", "share_of_atoms": 0.262, "formation_energy_eV_per_atom": -0.588, "structure_is_by_analogy": true}, {"formula": "Pd2In3", "space_group": "P-3m1", "share_of_atoms": 0.238, "formation_energy_eV_per_atom": -0.556, "structure_is_from": "the Materials Project"}], "energy_above_that_mixture_meV_per_atom": 105}, "structure": {"cell": {"a": 2.941, "c": 7.741}, "sites": [["Pd", "2g", 0, 0, 0.2454], ["Ta", "1c", 0.5, 0.5, 0], ["In", "1d", 0.5, 0.5, 0.5]], "relaxed_in": "r²SCAN", "before_relaxation": {"source": "a calculated one from the Alexandria database", "space_group": "P4/mmm", "cell": {"a": 2.945, "c": 7.914}, "sites": [["Pd", "2g", 0, 0, 0.2432], ["Ta", "1c", 0.5, 0.5, 0], ["In", "1d", 0.5, 0.5, 0.5]]}}, "notes_on_the_results": {"notes": ["The formation energy is relative to fcc Pd (ferromagnetic in r²SCAN, unlike the real metal; the moments lower that metal by about 10 meV per Pd atom), bcc Ta and tetragonal In.", "No lower state came from starting with parallel or opposed spins."]}, "run_times": {"relaxation_and_ground_state": ["The learned potential PET-MAD, first guess at the structure, which DFT may not use (4 atoms): 11 s on 4 vCPUs (AMD EPYC).", "r²SCAN single point, 11 runs: from 6 s (4 atoms, 432 k-points, light settings) to 21 s (8 atoms, 288 k-points, spin-polarised, light settings) on 4 vCPUs (AMD EPYC), summing to 1.9 min.", "r²SCAN relaxation (4 atoms, 588 k-points, 5 steps): 12 s on 4 vCPUs (AMD EPYC).", "r²SCAN relaxation (4 atoms, 3,072 k-points, 6 steps): 13 s on 16 vCPUs (AMD EPYC).", "r²SCAN single point with band energies (4 atoms, 845 k-points, bands at 286 k-points): 10 s on 4 vCPUs (AMD EPYC).", "r²SCAN single point with density of states (4 atoms, 2,000 k-points): 16 s on 4 vCPUs (AMD EPYC).", "r²SCAN+SOC single point with density of states (4 atoms, 2,000 k-points): 16 s on 16 vCPUs (AMD EPYC).", "Together these used 19 vCPU-minutes."]}}